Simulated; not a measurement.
{"formula": "Sc3Al3C", "space_group": "Fd-3m", "property": "orbital make-up of the electronic states", "method": {"name": "r²SCAN, with Löwdin's projections of the states", "program": "our DFT code", "known_error": "In our tests on 61 crystals, our DFT code and VASP agreed within 0.05 eV on a centre and 1 point on a share nine times in ten, but another choice of orbitals often changes a share by 10 to 60% of itself, and typically moves a centre by 0.1 eV, or by 0.3 for an early metal's d and 0.7 for a metal's p."}, "notes": ["Our DFT code projects the states on free atoms' orbitals, made orthogonal by Löwdin's method, and our own script averages over energy, so counts and shares are approximate.", "A shell's centre is the mean energy of the middle 80% of its filled states, over all its element's atoms, and its marks are the means around their 10% and 90% points. Its count includes its share of the bonds, so a formally empty shell has one too.", "Energies are from the Fermi level, and states are counted down to −17 eV. A shell may have gaps between its marks, so its centre is a mean and needn't be a level. Weight in a distant band can pull a mark far out, and the centre too.", "Densities of states are of both spins, and are converged to about 5%, except beside narrow peaks and in dips. Those at the Fermi level are averaged over about 0.1 eV, so beside a steep edge they take in its tail.", "The rest of the states lies in shells that aren't named, such as most elements' outer s, or in no orbital, as between the atoms. Most metals' empty p shells aren't projected on, so their neighbours' counts and shares take in part of that weight.", "The d shell of Sc is wide enough to take in part of the neighbours' states, so its weight in the filled states and at the Fermi level can be too high."], "structure": {"origin_choice": 2, "cell": {"a": 12.36}, "sites": [["Sc", "48f", 0.4325, 0.125, 0.125], ["Al", "16c", 0, 0, 0], ["Al", "32e", 0.2066, 0.2066, 0.2066], ["C", "16d", 0.5, 0.5, 0.5]], "relaxed_in": "r²SCAN", "starting_structure": "a calculated one from the Alexandria database"}, "values": {"filled_shells": {"Sc 3d": {"electrons_per_atom": 1.8, "centre_eV": -2.05, "lower_mark_eV": null, "upper_mark_eV": -0.2}, "Al 3p": {"electrons_per_atom": 2.4, "centre_eV": null, "lower_mark_eV": null, "upper_mark_eV": -1.0}, "C 2p": {"electrons_per_atom": 3.5, "centre_eV": -2.5, "lower_mark_eV": -3.8, "upper_mark_eV": -1.7}}, "states_at_the_fermi_level_per_eV_per_atom": 0.61, "mean_states_per_eV_per_atom_in_ranges_from_the_fermi_level": {"−1.5 to 0 eV": 0.34, "−0.3 to 0 eV": 0.67, "0 to 0.3 eV": 0.58, "0 to 1.5 eV": 0.66}, "shares_at_the_fermi_level_percent": {"Sc 3d": 57, "Al 3p": 24, "C 2p": 5, "the rest": 14}, "states_at_the_fermi_level_per_eV_per_atom_of_its_element": {"Sc 3d": 0.81, "Al 3p": 0.35, "C 2p": 0.19}}, "ground_state": {"method": "r²SCAN", "program": "our DFT code", "energy_above_hull_meV_per_atom": 68, "magnetic_order": "none"}, "notes_on_the_results": {"notes": ["Part of Al 3p lies far down, among the s bands, which pull its lower mark down to −7.7 eV, and can pull its centre too, which comes out at −3.61 eV, so neither is given as a value.", "Part of Sc 3d lies far down, among the s bands, which pull its lower mark down to −5.9 eV, so that isn't given as a value.", "Within 1.5 eV of the Fermi level the density of states, per eV and atom and averaged over about 0.1 eV, is highest (1.04) at +0.60 eV. It stays above half of that from −0.33 to +0.88 eV. Within 1.5 eV of the Fermi level it is lowest (0.15) at −1.00 eV."]}, "run_times": {"this_property": ["Our DFT code, r²SCAN single point with density of states (28 atoms, 5×5×5 k-mesh, 9×9×9 k-mesh for the density of states): 38 s on 16 vCPUs (Intel Xeon)."]}}